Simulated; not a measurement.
{"formula": "OsOF3", "space_group": "Cmcm", "property": "Mössbauer parameters", "of": {"nucleus": "189Os"}, "method": {"name": "r²SCAN+rVV10", "program": "dft", "known_error": "These runs use the DFT code's usual PAW data, as the ground state did."}, "notes": ["The parameters are for atoms at rest. Velocities are for the γ ray of 36.2 keV. The coupling is eQVzz, for the ground level's tabulated quadrupole moment Q of +860 mb (Stone, IAEA, INDC(NDS)-0833, 2021).", "The hyperfine field rests on the calculated magnetic order, leaves out its orbital and dipolar parts, which can be as large, and isn't given as a value. It has hardly been tested at this nucleus, and may be several times off.", "The isomer shift is against a source of ¹⁸⁹Ir, from the density at the nucleus by a straight line that is fitted to the measured shifts of 5 sites. So few sites, none of them in an alloy, make the known error itself unsure, and three of them are complex ions, which we calculated in salts of our own choice. We haven't compared this nucleus's calculated couplings with measured ones.", "Spin–orbit coupling is left out, which can move the gradients at and beside Os. In our tests it moved some heavy elements' by next to nothing, and Bi's in Bi₂Se₃ by over half.", "The gradients are those of the magnetic state, whose order, uneven filling of the orbitals or slight distortion can give a site a gradient or an asymmetry that the structure's symmetry forbids.", "The gradient at Os depends on how its open d shell is filled, which spin–orbit coupling, left out here, can change. In our tests on four salts of Fe with nearly degenerate d orbitals, the splittings were mostly 1.6 to 3 times too large.", "The remaining notes are on the crystal's structure and ground state.", "Without a U, the gap in r²SCAN+rVV10 of a compound with moments on an open d shell can be several times too narrow.", "With spin–orbit coupling a gap in r²SCAN+rVV10 is usually too narrow, so it needn't be nearer the real one than the gap without.", "The magnetic orders were compared without spin–orbit coupling, which is strong on Os, and can change which is lowest.", "r²SCAN+rVV10 can choose the wrong magnetic order, or give one to a crystal that really has none."], "caution": "The crystal's structure or ground state is in some doubt; see the notes after the results.", "structure": {"cell": {"a": 7.956, "b": 5.393, "c": 5.384}, "sites": [["Os", "4c", 0, 0.2224, 0.25], ["O", "4a", 0, 0, 0], ["F", "4b", 0, 0.5, 0], ["F", "8g", 0.2356, 0.2601, 0.25]], "relaxed_in": "r²SCAN+rVV10", "starting_structure": "a calculated one from the Open Quantum Materials Database"}, "values": {"sites": {"Os": {"isomer_shift_mm_per_s": 0.38, "quadrupole_coupling_mm_per_s": -16.16, "Vzz_1e21_V_per_m2": -22.7, "asymmetry": 0.21, "Vzz_axis": "along a (towards a neighbouring F)", "contact_hyperfine_field_T": null}}}, "ground_state": {"method": "r²SCAN+rVV10", "program": "dft", "energy_above_hull_meV_per_atom": 18, "magnetic_order": "antiferromagnetic"}, "notes_on_the_results": {"notes": ["At Os the calculation gives a contact hyperfine field of size 75.3 T.", "By Löwdin's projections in the DFT code, Os's d orbitals hold 5.59 electrons, and dxy + dx²−y² − (dxz + dyz)/2 − dz² is −0.04, with z along the axis of Vzz. These counts move charge from anions to cations, so they compare only between sites with like neighbours, and to about 0.03 electron. A positive imbalance makes Vzz more positive, but uneven p orbitals, which aren't counted, often outweigh it.", "The remaining notes are on the crystal's structure and ground state.", "The crystal lies 18 meV per atom above another structure of this formula, one built by analogy with a form of NbOF₃, in space group P2_12_12_1."]}, "run_times": {"this_property": ["r²SCAN+rVV10 single point with electric field gradients (20 atoms, 192 k-points, spin-polarised): 34 s on 4 vCPUs (Intel Xeon).", "r²SCAN+rVV10 single point (20 atoms, 192 k-points, spin-polarised): 62 s on 16 vCPUs (Intel Xeon).", "Together these used 19 vCPU-minutes."]}}